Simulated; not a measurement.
{"formula": "La8In2Sn", "space_group": "Immm", "property": "magnetic ground state among collinear orders", "method": {"name": "r²SCAN", "program": "dft", "known_error": "On metals with no moment on V to Ni or in an f shell in our tests, it told rightly whether a magnet has a net moment or is an antiferromagnet in 4 of 7, gave moments to 7 of 18 that have no magnetic order, and made weak magnets' moments several times too large. Its competing phases and elements may have used any of our builds. Put on one zero, their energies agreed within 0.13 meV per atom in nine of ten, but about one magnetic run in fifty ended in another state."}, "notes": ["The moments are spins alone, and a site's is that within a sphere whose radius is about 0.4 of its atom's shortest bond.", "A label such as La1 counts that element's sites, in the structure's order.", "The values with spin–orbit coupling rest on a further run, with no atom moved and the spins started along c. All the others leave it out.", "r²SCAN can give a metal moments that are too large, or that the real one lacks, and can choose the wrong order."], "caution": "Some of these results are doubtful; see the notes after them.", "values": {"magnetic_order": "antiferromagnetic", "kind_of_order_is_decided_in_this_method": true, "net_moment_μB_per_formula_unit": 0.0, "site_moments_μB": {"La1": [0.38, -0.38], "La2": [0.36, -0.36], "La3": [0.18, -0.18], "Sn": [0.08, -0.08]}, "with_spin_orbit": {"sizes_of_spin_moments_μB": {"La": {"from": 0.17, "to": 0.38}}}, "without_it_on_the_same_k_points": {"sizes_of_spin_moments_μB": {"La": {"from": 0.17, "to": 0.38}}}, "list_of_orders": [{"order": "the ground state's order (spins opposed in all of the La1–La1 pairs at 3.42 Å, half of the La2–La3 pairs at 3.88 Å, none of the La1–La1 pairs at 5.27 Å and none at 5.39 Å)", "energy_meV_per_magnetic_atom": -6.3}, {"order": "spins opposed in none of the La1–La1 pairs at 3.42 Å, all of the La2–La3 pairs at 3.88 Å, none of the La1–La1 pairs at 5.27 Å and none at 5.39 Å", "energy_meV_per_magnetic_atom": -6.3}, {"order": "parallel spins (0.3 μB on only half of the La)", "energy_meV_per_magnetic_atom": 0}]}, "structure": {"cell": {"a": 5.386, "b": 8.684, "c": 15.932}, "sites": [["La", "4g", 0, 0.3031, 0], ["La", "4i", 0, 0, 0.1343], ["La", "8l", 0, 0.2235, 0.3453], ["In", "4j", 0.5, 0, 0.3065], ["Sn", "2b", 0, 0.5, 0.5]], "relaxed_in": "r²SCAN", "starting_structure": "a calculated one from the Alexandria database"}, "ground_state": {"method": "r²SCAN", "program": "dft", "energy_above_hull_meV_per_atom": 79}, "notes_on_the_results": {"notes": ["By their coarse meshes of k-points, the list's energies can be several meV off.", "Spins are parallel out to 3.39 Å, and opposed in all of the La1–La1 pairs at 3.42 Å and in none of the La2–La2 pairs at 4.28 Å. That leaves out the La atoms with smaller moments.", "This is the lowest state found from 20 collinear starts. The list's distances and energies, per magnetic atom, are from rougher runs with fewer k-points, on the structure relaxed from parallel spins. With the full k-points, and relaxed only where that promised a gain, this state lies 5.7 meV per magnetic atom below parallel spins. Relaxing this order promised next to no gain, so its structure is the one to which the parallel start relaxed. The list leaves out further states, from +7.6 up. The atoms that count as magnetic here are half of the La."]}}